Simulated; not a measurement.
{"material": "amorphous SiO₂/largely crystalline HfO₂ with an oxide layer of 50% Yb and 50% Zr, at 3.6×10¹⁴ cations/cm²", "family": "thinner and thicker dipole layers between amorphous silica and largely crystalline hafnia", "design": {"dopant": "Zr", "codopant": "Yb", "share": 50, "cations": 4}, "added_cations_1e14_per_cm2": {"Yb": 1.81, "Zr": 1.81}, "method": "Learned potentials made this structure. NEP89 quenched the two films, and PET-MAD relaxed them, and then, with every mass set to 25 u, melted the middle of the stack at 5000 K, held it at 3200 K for 4.5 ps, cooled it to 1400 K in 9 ps and then to 100 K, and relaxed it. r²SCAN in VASP at 420 eV (PAW, Γ point, dipole correction) then relaxed it for up to 12 steps, towards 0.12 eV/Å. Atoms tagged 0 stayed where the potentials put them, and those tagged 2 moved as one body. A threshold shift is the vacuum step of a blank, which is the same stack with a layer of HfO₂, less this stack's. The learned potential is poor for open 4f shells, so it melted Lu in place of Yb, and only the DFT relaxation tells the two apart. There Yb is trivalent, with its 4f electrons held in the core, so their levels are left out of the gap. Our DFT code has no PAW file of Eu, Gd or Yb with 4f in the core, so VASP calculated these cells. The undoped ones are our DFT code's. The blank's layer has as many cations as this one. What HSE06 adds to the blank is taken from a blank with eight. No cell was tested for whether bonds still join the silica to the hafnia.", "check_against_measurements": "At this dose the method failed its check. With La, Al and Y, mean shifts from the blank were 0.165 V off, where predicting no shift gives 0.166, though the three came out in the measured order. From the stack with no layer, which wasn't the check's zero, they were 0.05 V off. The measured values were interpolated or scaled from other doses, and the other elements and quantities are unchecked at this one. No measured shift was compared for Yb. No measured shift was compared for Zr.", "limits": "There is no silicon channel, gate metal or fixed charge, and the layer was put at the interface by hand. The potentials have no explicit long-range electrostatics. PET-MAD's energies favour large dipoles more than r²SCAN's do, so it probably exaggerates differences between layers. The slab's free faces can set its gap. The melt's height is fixed by an assumed volume for each oxide, which the added thickness mostly repeats.", "note": "This is one small glass. Its step scatters from glass to glass by 0.6 to 1.2 V, depending on the layer, so only the mean of many is a prediction. A state's shares are of its weight inside VASP's PAW spheres, and another division would give other shares.", "zero_of_the_shifts": "The blank only adds HfO₂ to HfO₂, which should shift nothing, yet its vacuum step lies 0.21 ± 0.05 V from that of the stack with no layer, for an unknown cause. So the zero of these shifts is unsure by about that much, and those from the blank were mostly more negative than the measured ones. This layer's mean shift is negative from the blank and positive from the stack with no layer, so the calculation doesn't show which way it moves a threshold.", "threshold_shift_of_all_cells_V": {"mean": -0.121, "standard_error": 0.069, "cells": 128, "mean_from_the_stack_with_no_layer": 0.092}, "r2SCAN": {"vacuum_step_hafnia_less_silica_eV": -1.925, "slab_gap_eV": 4.194, "highest_filled_state_shares": {"Si": 0.01, "O": 0.95, "Hf": 0.0, "Yb": 0.03, "Zr": 0.0}, "lowest_empty_state_shares": {"Si": 0.0, "O": 0.15, "Hf": 0.85, "Yb": 0.0, "Zr": 0.0}, "threshold_shift_V": -0.034, "largest_force_left_eV_per_angstrom": 0.135, "dopants": {"Yb": {"effective_coordination_number": 4.72, "oxygen_bond_angstrom": 2.195, "share_of_its_oxygens_on_Si": 0.25, "share_of_its_oxygens_on_Hf": 0.62}, "Zr": {"effective_coordination_number": 3.98, "oxygen_bond_angstrom": 1.996, "share_of_its_oxygens_on_Si": 0.57, "share_of_its_oxygens_on_Hf": 0.29}}, "Si_O_Si_bridges": 44, "oxygens_on_one_Si": 8, "O_O_bonds": 0}, "structure_from_the_learned_potentials": {"cell_angstrom": [10.5, 10.5, 28.0], "elements": "Si Si Si O Si O Si O O O O Si Si Si Si O O Si O Si Si O O Si O Si O O Si O O Si O Si O Si Si O Si Si Si O O O O O O O O Si O O O O Si O O O O O O O O O O O O O O O O O O Hf Hf O O O O O O O O O Hf O O O O O O O O Hf O O O Hf O Hf O O Hf O Hf Hf Hf O O O Hf O O Hf Hf O O Hf O O Hf Hf O O O Hf Hf O O Hf Hf O Hf O O O O Hf Hf O O Hf O O Yb Zr Yb Zr O O O O O O O", "tags": "10111100011101110101110110100110100001000111000001010100100100000101011121111211211122212221211122121122112222222211222211212111121121211212122111111111111", "positions_angstrom": [[2.782, 6.356, 11.615], [4.583, 10.281, 6.269], [5.649, 6.131, 11.237], [0.584, 9.908, 12.51], [8.277, 6.276, 15.638], [8.273, 3.937, 10.223], [7.96, 3.932, 8.655], [3.571, 0.845, 5.512], [2.392, 4.998, 7.774], [0.455, 3.718, 13.698], [5.809, 6.868, 9.806], [8.318, 6.807, 12.819], [2.43, 1.911, 6.028], [3.071, 1.39, 11.694], [5.301, 2.935, 10.579], [3.068, 0.814, 10.126], [4.439, 0.126, 7.872], [1.241, 3.761, 12.26], [9.932, 1.533, 7.528], [9.263, 4.884, 11.039], [7.931, 1.312, 11.411], [4.325, 6.594, 12.056], [4.771, 2.489, 9.05], [0.407, 8.451, 11.888], [5.631, 4.524, 10.893], [3.667, 1.329, 8.674], [1.686, 2.249, 11.943], [2.744, 3.464, 5.6], [8.448, 7.494, 6.826], [8.112, 7.252, 14.376], [3.358, 0.411, 12.933], [3.612, 7.319, 6.556], [0.227, 4.267, 11.084], [7.721, 10.218, 6.088], [0.664, 5.128, 5.908], [2.115, 6.365, 8.605], [6.062, 6.389, 8.295], [7.654, 0.115, 12.453], [2.249, 4.91, 6.149], [8.604, 1.15, 8.381], [9.87, 1.815, 5.924], [4.173, 2.587, 11.664], [0.142, 8.506, 10.282], [9.011, 6.347, 10.345], [9.361, 3.34, 5.586], [0.924, 1.578, 5.459], [7.606, 2.42, 8.196], [9.434, 7.773, 8.104], [8.337, 8.736, 5.786], [10.017, 7.27, 9.469], [4.711, 6.505, 7.435], [6.546, 1.977, 10.888], [7.852, 10.403, 7.7], [9.52, 7.804, 12.457], [9.651, 4.77, 6.33], [9.295, 4.494, 7.903], [0.615, 6.201, 9.068], [6.132, 10.405, 5.743], [3.072, 6.178, 5.5], [8.844, 5.233, 12.599], [4.128, 8.732, 5.97], [7.008, 7.414, 7.52], [8.808, 6.131, 5.996], [6.715, 4.896, 8.284], [2.352, 7.602, 7.566], [1.694, 7.457, 12.129], [8.712, 0.802, 5.344], [2.936, 6.415, 9.992], [2.51, 1.845, 7.656], [8.767, 0.94, 10.006], [6.862, 6.743, 12.143], [8.67, 2.488, 12.33], [8.706, 1.651, 22.582], [3.148, 6.939, 18.542], [8.518, 10.3, 18.359], [10.146, 10.49, 17.128], [4.799, 10.473, 17.204], [8.676, 3.402, 20.628], [2.049, 5.154, 18.873], [5.604, 1.384, 15.187], [1.021, 8.637, 22.656], [2.026, 8.645, 18.848], [6.998, 3.493, 17.021], [8.204, 4.786, 15.095], [4.83, 5.14, 21.112], [8.709, 8.644, 22.592], [8.673, 10.391, 20.636], [4.596, 6.837, 17.072], [5.95, 3.393, 20.816], [3.46, 1.644, 22.594], [8.679, 6.902, 20.626], [4.566, 1.755, 18.962], [0.706, 6.896, 20.826], [3.16, 3.371, 18.528], [4.508, 3.499, 17.007], [9.826, 5.154, 18.964], [3.462, 8.635, 22.582], [7.42, 6.893, 22.208], [2.08, 1.52, 18.453], [10.086, 5.148, 21.113], [7.278, 5.204, 18.808], [7.26, 8.55, 18.619], [7.414, 3.397, 22.208], [3.427, 6.873, 20.634], [8.409, 6.909, 18.57], [3.263, 10.289, 18.522], [10.086, 8.643, 21.125], [3.42, 10.396, 20.637], [3.421, 3.384, 20.628], [3.46, 5.131, 22.588], [10.086, 1.645, 21.12], [1.019, 1.646, 22.65], [1.016, 5.146, 22.646], [7.417, 10.395, 22.216], [5.787, 8.654, 17.047], [9.521, 6.522, 16.702], [0.698, 3.395, 20.83], [2.171, 10.391, 22.225], [6.27, 8.641, 22.64], [0.699, 10.393, 20.842], [8.437, 3.335, 18.493], [5.762, 5.122, 17.443], [6.265, 5.144, 22.637], [0.212, 8.84, 15.162], [8.706, 5.152, 22.579], [0.64, 5.119, 17.416], [5.77, 1.844, 17.177], [9.791, 3.44, 16.914], [7.352, 1.498, 18.473], [2.169, 6.887, 22.219], [0.781, 8.688, 17.089], [1.663, 6.822, 16.998], [4.829, 1.645, 21.118], [9.83, 8.496, 18.778], [6.267, 1.65, 22.641], [9.833, 1.754, 18.942], [2.451, 9.749, 16.656], [4.838, 8.639, 21.115], [0.6, 1.827, 17.118], [5.945, 10.394, 20.831], [7.441, 9.977, 16.608], [2.17, 3.391, 22.217], [5.952, 6.89, 20.817], [4.546, 5.11, 19.018], [7.019, 10.46, 14.495], [0.109, 0.071, 14.334], [3.781, 0.097, 14.986], [9.092, 3.255, 14.082], [8.994, 1.319, 14.766], [5.379, 9.11, 15.073], [2.388, 4.904, 12.235], [1.799, 3.551, 16.957], [1.397, 1.206, 15.3], [7.066, 6.707, 16.676], [4.575, 8.61, 18.925]]}, "structure_after_r2SCAN": {"cell_angstrom": [10.5, 10.5, 28.0], "elements": "Si Si Si O Si O Si O O O O Si Si Si Si O O Si O Si Si O O Si O Si O O Si O O Si O Si O Si Si O Si Si Si O O O O O O O O Si O O O O Si O O O O O O O O O O O O O O O O O O Hf Hf O O O O O O O O O Hf O O O O O O O O Hf O O O Hf O Hf O O Hf O Hf Hf Hf O O O Hf O O Hf Hf O O Hf O O Hf Hf O O O Hf Hf O O Hf Hf O Hf O O O O Hf Hf O O Hf O O Yb Zr Yb Zr O O O O O O O", "tags": "10111100011101110101110110100110100001000111000001010100100100000101011121111211211122212221211122121122112222222211222211212111121121211212122111111111111", "positions_angstrom": [[2.77, 6.275, 11.636], [4.583, 10.281, 6.269], [5.632, 6.09, 11.228], [0.635, 9.849, 12.473], [8.195, 6.032, 15.458], [8.28, 3.916, 10.224], [7.96, 3.932, 8.655], [3.571, 0.845, 5.512], [2.392, 4.998, 7.774], [0.405, 3.615, 13.723], [5.768, 6.844, 9.806], [8.348, 6.764, 12.722], [2.43, 1.911, 6.028], [3.083, 1.321, 11.67], [5.304, 2.896, 10.582], [3.05, 0.798, 10.098], [4.439, 0.126, 7.872], [1.226, 3.678, 12.297], [9.932, 1.533, 7.528], [9.308, 4.836, 11.02], [7.933, 1.249, 11.368], [4.314, 6.531, 12.08], [4.771, 2.489, 9.05], [0.431, 8.395, 11.846], [5.616, 4.485, 10.904], [3.667, 1.329, 8.674], [1.723, 2.182, 11.992], [2.744, 3.464, 5.6], [8.448, 7.494, 6.826], [8.112, 7.135, 14.302], [3.394, 0.236, 12.807], [3.612, 7.319, 6.556], [0.25, 4.162, 11.074], [7.721, 10.218, 6.088], [0.664, 5.128, 5.908], [2.115, 6.365, 8.605], [6.062, 6.389, 8.295], [7.635, -0.006, 12.333], [2.249, 4.91, 6.149], [8.604, 1.15, 8.381], [9.87, 1.815, 5.924], [4.206, 2.502, 11.686], [0.2, 8.464, 10.245], [9.049, 6.316, 10.34], [9.361, 3.34, 5.586], [0.924, 1.578, 5.459], [7.606, 2.42, 8.196], [9.434, 7.773, 8.104], [8.337, 8.736, 5.786], [10.032, 7.243, 9.444], [4.711, 6.505, 7.435], [6.569, 1.952, 10.852], [7.852, 10.403, 7.7], [9.488, 7.855, 12.411], [9.651, 4.77, 6.33], [9.295, 4.494, 7.903], [0.61, 6.164, 9.032], [6.132, 10.405, 5.743], [3.072, 6.178, 5.5], [8.925, 5.226, 12.565], [4.128, 8.732, 5.97], [7.008, 7.414, 7.52], [8.808, 6.131, 5.996], [6.715, 4.896, 8.284], [2.352, 7.602, 7.566], [1.675, 7.374, 12.146], [8.712, 0.802, 5.344], [2.909, 6.356, 10.013], [2.51, 1.845, 7.656], [8.796, 0.918, 9.99], [6.876, 6.695, 12.09], [8.674, 2.376, 12.338], [8.647, 1.277, 22.331], [3.099, 6.565, 18.301], [8.454, 9.924, 18.125], [10.103, 10.118, 16.908], [4.749, 10.108, 17.016], [8.617, 3.028, 20.376], [2.006, 4.791, 18.639], [5.523, 1.031, 15.019], [0.962, 8.263, 22.404], [1.981, 8.272, 18.632], [6.944, 3.107, 16.814], [7.982, 4.562, 14.906], [4.772, 4.765, 20.86], [8.651, 8.269, 22.34], [8.614, 10.016, 20.384], [4.541, 6.462, 16.843], [5.891, 3.018, 20.564], [3.401, 1.269, 22.342], [8.62, 6.527, 20.375], [4.521, 1.397, 18.741], [0.647, 6.521, 20.575], [3.117, 3.008, 18.296], [4.46, 3.127, 16.793], [9.774, 4.77, 18.727], [3.403, 8.26, 22.331], [7.361, 6.518, 21.957], [2.051, 1.142, 18.223], [10.027, 4.773, 20.862], [7.226, 4.843, 18.547], [7.21, 8.211, 18.421], [7.356, 3.023, 21.957], [3.368, 6.498, 20.382], [8.34, 6.561, 18.352], [3.203, 9.91, 18.298], [10.027, 8.268, 20.873], [3.362, 10.022, 20.386], [3.362, 3.009, 20.377], [3.401, 4.756, 22.337], [10.028, 1.27, 20.869], [0.96, 1.271, 22.399], [0.958, 4.771, 22.394], [7.359, 10.02, 21.965], [5.728, 8.296, 16.832], [9.459, 6.166, 16.514], [0.639, 3.02, 20.578], [2.112, 10.016, 21.974], [6.212, 8.266, 22.388], [0.64, 10.018, 20.591], [8.38, 2.983, 18.249], [5.712, 4.753, 17.192], [6.206, 4.769, 22.386], [0.224, 8.437, 14.981], [8.648, 4.777, 22.327], [0.593, 4.768, 17.196], [5.722, 1.466, 16.987], [9.708, 3.093, 16.623], [7.322, 1.128, 18.254], [2.111, 6.512, 21.967], [0.736, 8.311, 16.892], [1.607, 6.457, 16.797], [4.77, 1.27, 20.866], [9.773, 8.125, 18.554], [6.208, 1.276, 22.39], [9.794, 1.425, 18.698], [2.406, 9.376, 16.453], [4.779, 8.264, 20.864], [0.544, 1.478, 16.947], [5.886, 10.019, 20.58], [7.379, 9.628, 16.407], [2.111, 3.016, 21.965], [5.893, 6.515, 20.566], [4.508, 4.738, 18.772], [6.951, 10.17, 14.318], [-0.025, -0.262, 14.296], [3.725, -0.272, 14.798], [9.071, 3.008, 14.139], [8.887, 1.028, 14.71], [5.33, 8.767, 14.89], [2.363, 4.842, 12.291], [1.721, 3.179, 16.787], [1.318, 0.875, 15.15], [7.0, 6.43, 16.517], [4.519, 8.228, 18.689]]}, "run_times": ["melt and quench of 2 cells with the learned potential PET-MAD, 64 runs (155 atoms): 2,494 to 3,785 s each on 4 vCPUs (AMD EPYC, Intel Xeon).", "r²SCAN relaxation in VASP, 128 runs (155 atoms): 905 to 5,719 s each on 16 vCPUs (AMD EPYC, Intel Xeon).", "HSE06 single point in VASP, 4 runs (155 atoms): 1,157 to 1,692 s each on 16 vCPUs (AMD EPYC, Intel Xeon)."]}